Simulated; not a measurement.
{"formula": "Ti2Nb6Sn", "space_group": "C2/m", "property": "plasma frequency and Fermi velocity", "method": {"name": "r²SCAN", "program": "The DFT code and BoltzTraP2 26.3.1", "known_error": "In our tests on 28 metals, its plasma frequencies missed the measured ones by 13% in the median and were mostly too high, most of all in the magnets Fe and FeSn, at 1.7 and 2.6 times the measured."}, "notes": ["BoltzTraP2 interpolated the bands from 2684 irreducible k-points. The sums over the Fermi surface are at 300 K, without spin–orbit coupling. The plasma frequency is Drude's, unscreened. All electrons are taken to have one mean free path λ, which isn't calculated. Correlations that make electrons heavier are left out."], "structure": {"cell": {"a": 13.775, "b": 4.713, "c": 5.514, "beta": 113.81}, "sites": [["Ti", "4i", 0.1205, 0, 0.573], ["Nb", "4i", 0.2312, 0, 0.1317], ["Nb", "4i", 0.3377, 0, 0.6734], ["Nb", "4i", 0.4459, 0, 0.2394], ["Sn", "2a", 0, 0, 0]], "relaxed_in": "r²SCAN", "starting_structure": "a calculated one from the Alexandria database"}, "values": {"plasma_frequency_eV": 2.88, "rms_fermi_velocity_1e5_m_per_s": 2.41, "resistivity_times_mean_free_path_1e-16_ohm_m2": 15.5, "lowest_plasma_frequency_eV": 2.64, "highest_plasma_frequency_eV": 3.12, "resistivity_times_mean_free_path_along_best_axis_1e-16_ohm_m2": 13.9, "resistivity_times_mean_free_path_along_worst_axis_1e-16_ohm_m2": 17.3}, "ground_state": {"method": "r²SCAN", "program": "dft", "energy_above_hull_meV_per_atom": 82, "magnetic_order": "none"}, "notes_on_the_results": {"notes": ["The plasma frequency is 3.12 eV at 11° from c, 2.85 at 11° from the normal to the bc plane and 2.64 along b, with a root mean square of 2.88. On their own k-mesh, these sums have 0.99 states per eV and atom at the Fermi level.", "The resistivity times λ is 13.9 × 10⁻¹⁶ Ω m² at 15° from c, 15.8 at 15° from the normal to the bc plane and 17.3 along b, with a harmonic mean of 15.5."]}, "run_times": {"this_property": ["r²SCAN single point with band energies, 8 runs (9 atoms, 315 k-points): from 12 s (bands at 138 k-points) to 40 s (bands at 1,020 k-points) on 16 vCPUs, summing to 3.0 min.", "BoltzTraP2, band interpolation and Boltzmann transport, 4 runs (9 atoms, 9 bands): from 3 s (138 irreducible k-points) to 36 s (2,684 irreducible k-points) on 4 vCPUs (AMD EPYC), summing to 50 s.", "Together these used 51 vCPU-minutes."]}}